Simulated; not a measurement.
{"formula": "K2TiI4Cl2", "space_group": "C2/m", "property": "band gap", "method": {"name": "HSE06, without phonons or spin–orbit coupling, but for the values that name the coupling", "program": "dft", "known_error": "We have no test on such crystals, and in our tests on other compounds of early transition metals HSE06 was usually wider than the measured gap, mostly an edge of absorption, by 0.4 to 1.0 eV."}, "notes": ["The change that spin–orbit coupling makes to the gap is from HSE06 made self-consistent with it.", "Coordinates of k are in the reciprocal axes of the conventional cell."], "values": {"band_gap_eV": 1.72, "gap_type": "indirect, but nearly direct", "valence_top_at": "Γ", "conduction_bottom_at": "zone-boundary point k = (1, 0, 0)", "least_direct_gap_eV": 1.75, "least_direct_gap_at": "Γ", "band_gap_with_spin_orbit_eV": 1.67, "gap_type_with_spin_orbit": "indirect", "least_direct_gap_with_spin_orbit_eV": 1.7}, "structure": {"cell": {"a": 12.546, "b": 7.947, "c": 7.939, "beta": 129.29}, "sites": [["K", "4i", 0.2496, 0, 0.7935], ["Ti", "2a", 0, 0, 0], ["I", "8j", 0.031, 0.2466, 0.276], ["Cl", "4i", 0.2345, 0, 0.1891]], "relaxed_in": "r²SCAN+rVV10", "starting_structure": "a calculated one from the Alexandria database"}, "ground_state": {"method": "r²SCAN+rVV10", "program": "dft", "energy_above_hull_meV_per_atom": 4, "band_gap_eV": 0.95, "band_gap_with_spin_orbit_eV": 0.91, "magnetic_order": "none"}, "run_times": {"this_property": ["HSE06 single point with band energies (9 atoms, 60 k-points, bands at 8 k-points): 45 s on 16 vCPUs (Intel Xeon).", "HSE06 single point (9 atoms, 16 k-points): 9 s on 16 vCPUs (Intel Xeon).", "HSE06+SOC single point (9 atoms, 16 k-points): 65 s on 16 vCPUs (Intel Xeon).", "Together these used 32 vCPU-minutes."]}}